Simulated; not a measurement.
{"formula": "Co3Sn2", "space_group": "Pnma", "property": "surface energy and work function", "of": {"face": "(0 0 1)", "termination": "Sn, with 3 Co at 0.20 Å beneath it as cut"}, "method": {"name": "r²SCAN on a slab", "program": "dft", "known_error": "In our r²SCAN tests on four faces of Fe and Ni, work functions were 0.25 to 1.0 eV too low, and Fe's mean surface energy matched measurement; other magnets' are untested."}, "notes": ["The slab was started in the crystal's magnetic order, and no other was tried at the face.", "The surface stress is rough: in our test on one face of a metal, it went from 0.8 to 1.9 N/m with the mesh and the thickness.", "The moments are sizes, for each element's outermost atoms, however deep those lie. Each is within a sphere whose radius is about 0.4 of its atom's shortest bond, so a change in that bond at the face changes the value by that alone.", "The cut breaks 27.3 Co–Sn (2.66 to 2.75 Å), 10.9 Co–Co (2.61 Å) and 5.5 Sn–Sn (3.13 Å) bonds per nm², for the two new faces together.", "The slab is bare and stoichiometric. A learned potential (PET-OMat) chose its cut and starting positions, from which r²SCAN relaxed it. A reconstruction may have been missed, and no other thickness was tried.", "The values leave out spin–orbit coupling.", "The remaining notes are on the crystal's structure and ground state.", "r²SCAN puts the magnetic metals Cr, Fe and Co too low in energy beside many of their compounds, so one that has been made can seem unstable, most of all where that element is among its competing phases. r²SCAN puts grey tin, the reference for Sn, about 0.1 eV per atom too far below white tin, the metal (against the real difference in Mehl et al., arXiv:2010.07168). So a metal's formation energy can be about 0.1 eV too high for each Sn atom, as our fit to measured intermetallics also finds, with a wide scatter. That changes its energy above the hull only where elemental Sn is a competing phase.", "r²SCAN can give a metal moments that are too large, or that the real one lacks, and can choose the wrong order."], "structure": {"cell": {"a": 7.166, "b": 5.12, "c": 8.333}, "sites": [["Co", "4c", 0.0877, 0.25, 0.1212], ["Co", "8d", 0.2239, 0.51, 0.8788], ["Sn", "4c", 0.3948, 0.25, 0.651], ["Sn", "4c", 0.4433, 0.25, 0.0969]], "relaxed_in": "r²SCAN", "starting_structure": "a calculated one from the Materials Project", "slab": {"atoms": 40, "thickness_A": 16.7, "surface_cell": {"a": 5.12, "b": 7.17, "gamma": 90.0}}}, "values": {"surface_energy_J_per_m2": 1.26, "work_function_eV": 4.4, "tensile_surface_stress_averaged_over_directions_N_per_m": 0.4, "outer_atoms_move_out_from_slab_middle_A": {"Sn": -0.02}, "moment_within_spheres_of_topmost_atoms_μB": {"Co": 1.7}, "their_moment_within_spheres_in_the_crystal_μB": {"Co": {"least": 1.3, "greatest": 1.63}}}, "ground_state": {"method": "r²SCAN", "program": "dft", "energy_above_hull_meV_per_atom": 96, "magnetic_order": "ferromagnetic"}, "notes_on_the_results": {"notes": ["Another cut of this face gives 1.14 J/m²."]}, "run_times": {"this_property": ["The learned potential PET-OMat, first guess at the structure, which DFT may not use (20 atoms): 13 s on 4 vCPUs (AMD EPYC).", "The learned potential PET-OMat, screening and relaxations of candidate slabs, 3 runs (at most 96 atoms): from 53 s (1 face) to 2.1 min (12 faces) on 16 vCPUs (Intel Xeon), summing to 4.2 min.", "r²SCAN relaxation in a fixed cell, 4 runs (40 atoms, spin-polarised, cell with vacuum): from 4.3 min (32 k-points, 8 steps) to 16 min (48 k-points, 11 steps) on 16 vCPUs, summing to 38 min.", "r²SCAN single point, 7 runs (spin-polarised): from 88 s (20 atoms, 704 k-points) to 5.1 min (40 atoms, 88 k-points, cell with vacuum) on 16 vCPUs (AMD EPYC), summing to 19 min.", "Together these used 16 vCPU-hours.", "These runs were for 4 cuts of its faces together."]}}